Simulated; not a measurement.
{"formula": "La3NiRh8", "space_group": "R-3m", "property": "Bader charges", "method": {"name": "r²SCAN, with Bader's analysis of the density", "program": "our DFT code", "known_error": "In our tests on over 100 crystals, our DFT code's and VASP's mean charges of an element differed by 0.01 e in the median, and by about 0.3 e at most, in perchlorates, where our DFT code's match a calculation with all the electrons."}, "notes": ["Sites are numbered by element in the order of the structure's list, and are given only where an element's atoms differ by 0.05 e or more.", "A Bader charge is not an oxidation state: in a salt it's usually smaller, and in an alloy it also counts how the atoms share the space.", "Our own script averages the atoms' charges, and gives any maximum of the density on a bond between two like atoms of a non-metal or metalloid to those atoms.", "Electrons between the atoms, as in an electride, count as an atom's unless the density has a maximum there."], "caution": "The crystal's structure or ground state is in some doubt; see the notes after the results.", "structure": {"cell": {"a": 5.337, "c": 25.917}, "sites": [["La", "3a", 0, 0, 0], ["La", "6c", 0, 0, 0.1388], ["Ni", "3b", 0, 0, 0.5], ["Rh", "6c", 0, 0, 0.332], ["Rh", "18h", 0.1654, 0.8346, 0.4163]], "relaxed_in": "r²SCAN", "starting_structure": "a calculated one from the Open Quantum Materials Database"}, "values": {"mean_charges_e": {"La": 1.44, "Ni": -0.26, "Rh": -0.51}, "charges_of_unlike_sites_e": {"La1": 1.57, "La2": 1.38, "Rh1": -0.32, "Rh2": -0.57}, "mean_basin_volumes_Å3": {"La": 19.7, "Ni": 14.2, "Rh": 17.5}}, "ground_state": {"method": "r²SCAN", "program": "our DFT code", "energy_above_hull_meV_per_atom": 31, "magnetic_order": "antiferromagnetic"}, "notes_on_the_results": {"notes": ["The remaining notes are on the crystal's structure and ground state.", "Only some starts reach its moments, and DFT often gives such a metal moments that the real one lacks, so this one's may not be real."]}, "run_times": {"this_property": ["Our DFT code, r²SCAN single point with Bader charges (24 atoms, 250 k-points, spin-polarised): 2.9 min on 16 vCPUs (AMD EPYC)."]}}